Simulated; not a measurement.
{"title": "Selective deposition: the packing of a layer of aniline on Si₀.₅Ge₀.₅(100), with OH on each dimer's Si and H on its Ge, on alternate sides of the row", "series": [{"series": "Selective deposition: a layer of aniline on each surface", "what_changes": "the surface"}, {"series": "Selective deposition: a layer of each inhibitor on Si₀.₅Ge₀.₅(100), with OH on each dimer's Si and H on its Ge, on alternate sides of the row", "what_changes": "the inhibitor"}], "layer": "a layer of C₆H₆N and H from aniline, held by N–Si bonds, in which each molecule has opened one of the face's own bonds", "equation": "aniline → C₆H₆N* + H*", "notation": "A star marks what is bound to the surface. The bonds to the face that are named or listed are only those of each molecule's largest fragment.", "method": {"slab": "The slab was cut from the bulk crystal, with 7 atomic layers and an H-capped back. The lowest 2 layers and their H are held. The best arrangements from annealing with the learned potential PET-MAD-S were at most 0.01 eV lower in DFT. For this record DFT relaxed all but the 32 held atoms of the slab's 84 (Ge₂₈Si₂₈H₂₄O₄), in a periodic cell of 11.07 by 11.07 Å at 90° (1.22 nm²) that is 30 Å high.", "dft": "Plane-wave PAW DFT, with a cutoff of 540 eV (around which the plane waves fade out), a 2×2 mesh of k-points shifted from Γ by 0.5 and 0.5 of a step, Gaussian smearing of 0.01 eV and a dipole correction. Each gas is one molecule in a box, at the same cutoff. Structures were converged on r²SCAN+rVV10's own forces, nearly always to 0.04 eV/Å, and to 0.1 unless a doubt says otherwise, by our optimiser, in which a learned potential only chooses the next point. Each energy is then a single point with a search for lower electronic states, magnetic ones included. The values in HSE06-D3(BJ), optB88-vdW, rev-vdW-DF2 and ωB97M-V are such single points on r²SCAN+rVV10's structures, and not those methods' own minima or saddles.", "form": "Its form is the product of a first reaction on the clean face: scission of its N–H bond. Each molecule adds across a bond of the face's, which opens. Only bonds between the same elements as in that reaction, at about the same depths, were tried, and at most one at each of the face's atoms.", "search": "Molecules were added one at a time, from 333 starts in all, which the potential PET-MAD (PET-MAD-S 1.6, learned from r²SCAN without spin), with D3(BJ) added, relaxed and ranked. In that search each took the lowest site that was left, and the earlier ones kept theirs, though DFT may have preferred other sites at each coverage. The best were also annealed from 450 K with a second learned potential. At each listed coverage DFT took a few steps from the best few of each search, and relaxed the lowest. A lower packing may exist."}, "known_errors": ["This method's transition states missed our check against measurements: r²SCAN+rVV10 put 18 of 19, mostly of small molecules on silicon and metals, lower against the gas than experiments do, and was off by 0.38 eV on average (76% of their mean size, or 3.7 decades in a rate at 250 °C), and rev-vdW-DF2 by 0.30 eV (59%). A second check judged r²SCAN+rVV10's mean errors by pass marks that we fixed beforehand. Its measurements are mostly of small molecules, and its desorptions mostly of weakly bound ones, near 200 K. The 55 free-energy barriers to desorption from metals were 22% off, mostly too high, which passes, but is no better than guessing one value for all (rev-vdW-DF2 was 30% off, mostly too low, and misses). Without Au and Ag r²SCAN+rVV10's error is 32%, which would miss. The 31 on bare oxides and graphite were 18% off, which passes (rev-vdW-DF2 was 29% off, and misses). The 20 prefactors of desorption were 1.5 decades off, mostly too high, which only just passes, but is no better than guessing one value for all. The 16 free-energy barriers to a first reaction on metals were 26% off, mostly too low, which misses (rev-vdW-DF2 was 26% off, mostly too low, and misses). The 14 free-energy barriers to a layer's decomposition on metals were 51% off, mostly too high, which misses, and is no better than guessing one value for all (rev-vdW-DF2 was 50% off, and misses). The worst was four times too high, in a perfect layer that left its fragments no free site, and 3 more layers gave no value. The 10 chances that a precursor reacts at a collision were 4.2 decades off, too high in 8, which misses, and is no better than guessing one value for all (rev-vdW-DF2 was 4.0 decades off, too high in 8, and misses). About half of those references are our estimates from the dose that saturates a face, whereas the calculation is for its best site. The 12 chances that H₂ or CH₄ reacts at a collision with a metal were 1.6 decades off, too high in 12, which passes (rev-vdW-DF2 was 1.0 decades off, too high in 10, and passes). The 43 full layers' densities were 27% off, which misses. On metals the outcome was right for 42 of 43 molecules that react on heating, and 18 of 27 that leave whole, which misses. Another 5 of its slowest cases hadn't ended. No rate was checked for a precursor of Mo, Ru or Hf, on a native oxide, or for any precursor on a layer.", "Of 30 random early layers that were searched again, twice as hard and from another seed, 28 (nine on conductors) were compared in r²SCAN+rVV10, as the other two had since been given another form. The full layer's count changed in 10 (36%), by one molecule in seven and by two in three, so its density is rough. At the same coverage the mean energy of adding moved by 0.05 eV on average (4% of its mean size), either way. The first molecule's moved by over 0.1 eV in five, and by 0.69 eV (32%) at most.", "The alloy is one random arrangement, with each layer half Ge and every dimer Si–Ge, whereas Ge gathers at a real face.", "Every molecule takes one form, that of the first on the clean face, and counts only if it lies about as close to the face as that. Later reactions, such as further bonds to the face or cross-links, are left out, as are the barriers to adding each molecule. The cell holds a whole number of molecules, so the density comes in steps of 0.82 per nm². A real layer has disorder and gaps that so small a cell can't show.", "Energies are electronic ones, extrapolated to no smearing, with no zero-point, thermal or entropy terms and no spin–orbit coupling. They hold for this slab and coverage, and the slab's size wasn't varied for this case.", "These are calculated steps on ideal slabs, and no forecast of whether or where a film grows, even where the methods agree. A rule that we built on such steps called 22 of 50 published cases of selective deposition rightly (44%), where always saying “no selectivity” gets 25."], "coverages": {"about": "An energy of adding is the equation's, for each molecule that was added since the row before, and is negative where that is favourable. Heights are those of each molecule's top atom above the clean face's four highest heavy atoms. The hidden share and the widest opening (a circle's diameter) are of the molecules' van der Waals spheres, seen from straight above. The spacing is the mean distance to the nearest molecule's foot. Charges are Bader's, for each molecule's largest fragment. All but the energies are r²SCAN+rVV10's.", "in_order": [{"molecules": 0, "per_nm2": 0.0, "protons_on_the_face": {"O–H": 4}, "dipole_e_Å": 0.23, "levels_from_the_vacuum_eV": {"highest_filled": -4.72, "lowest_empty": -3.23}}, {"molecules": 1, "per_nm2": 0.8, "energy_of_adding_eV": {"r²SCAN+rVV10": -0.92, "rev-vdW-DF2": -0.77, "optB88-vdW": -0.96, "HSE06-D3(BJ)": -0.93, "ωB97M-V": -1.08}, "bonds_to_the_face": {"N–Si": {"for_each_molecule": 1.0, "mean_Å": 1.74}}, "heights_Å": [3.9], "spacing_Å": 11.1, "hidden_share": 0.25, "widest_opening_Å": 8.8, "charge_e": -0.8, "protons_on_the_face": {"O–H": 4}, "dipole_e_Å": 0.26, "levels_from_the_vacuum_eV": {"highest_filled": -4.67, "lowest_empty": -3.09}}, {"molecules": 2, "per_nm2": 1.6, "bonds_to_the_face": {"N–Si": {"for_each_molecule": 1.0, "mean_Å": 1.74}}, "heights_Å": [3.5, 4.2], "spacing_Å": 5.0, "hidden_share": 0.51, "widest_opening_Å": 5.3, "charge_e": -0.79, "protons_on_the_face": {"O–H": 4}, "dipole_e_Å": 0.3, "levels_from_the_vacuum_eV": {"highest_filled": -4.57, "lowest_empty": -2.98}}, {"molecules": 3, "per_nm2": 2.4, "bonds_to_the_face": {"N–Si": {"for_each_molecule": 1.0, "mean_Å": 1.75}}, "heights_Å": [3.5, 4.3, 4.7], "spacing_Å": 4.5, "hidden_share": 0.71, "widest_opening_Å": 4.5, "charge_e": -0.79, "protons_on_the_face": {"O–H": 4}, "dipole_e_Å": 0.42, "levels_from_the_vacuum_eV": {"highest_filled": -4.37, "lowest_empty": -2.76}}, {"molecules": 4, "per_nm2": 3.3, "is": "the full layer", "bonds_to_the_face": {"N–Si": {"for_each_molecule": 1.0, "mean_Å": 1.76}}, "heights_Å": [3.7, 3.7, 3.8, 3.9], "spacing_Å": 4.8, "hidden_share": 0.94, "widest_opening_Å": 1.2, "charge_e": -0.79, "protons_on_the_face": {"O–H": 4}, "dipole_e_Å": 0.39, "levels_from_the_vacuum_eV": {"highest_filled": -4.4, "lowest_empty": -2.79}}]}, "full_layer": {"criterion": "By our own criterion the layer is full once further molecules would each gain over 0.6 eV less than the first, on average. That includes 0.1 eV, as its first molecule lies deeper than in the separate calculation on the clean face. The rest is the least limit that we use.", "molecules": 4, "per_nm2": 3.3, "beyond": "The search saw no open site left of the sort that this form needs.", "count_by_each_method_among_the_listed_coverages": {"r²SCAN+rVV10": 4, "rev-vdW-DF2": 4, "optB88-vdW": 4, "HSE06-D3(BJ)": 4, "ωB97M-V": 4}}, "values": [{"quantity": "the energy of adding the first molecule", "eV": {"r²SCAN+rVV10": -0.92, "rev-vdW-DF2": -0.77, "optB88-vdW": -0.96, "HSE06-D3(BJ)": -0.93, "ωB97M-V": -1.08}, "agreement": "The slab's 5 methods with dispersion agree on the sign, and span 0.31 eV, or 34% of r²SCAN+rVV10's value."}, {"quantity": "the mean energy of adding a molecule, up to the full layer", "eV": {"r²SCAN+rVV10": -0.63, "rev-vdW-DF2": -0.47, "optB88-vdW": -0.69, "HSE06-D3(BJ)": -0.66, "ωB97M-V": -0.81}, "agreement": "The slab's 5 methods with dispersion agree on the sign, and span 0.34 eV, or 54% of r²SCAN+rVV10's value."}], "structure": {"about": "The full layer as r²SCAN+rVV10 relaxed it, in Å, without the hydrogens on carbon. The vacuum lies along +z.", "cell_in_the_plane": [[11.07, 0.0], [0.0, 11.07]], "molecules": ["N 0.40 10.81 16.87; C 0.93 11.72 17.80; C 0.40 13.00 18.00; C 0.96 13.86 18.95; C 2.05 13.47 19.71; C 2.57 12.19 19.53; C 2.03 11.33 18.58; H 0.84 9.90 16.98; H 1.31 9.73 14.85", "N 10.75 5.88 16.92; C 11.66 6.47 17.80; C 11.28 7.59 18.55; C 12.14 8.18 19.46; C 13.43 7.68 19.64; C 13.82 6.57 18.90; C 12.96 5.96 17.99; H 9.83 6.30 17.02; H 9.71 6.83 14.88", "N 5.95 5.29 16.91; C 6.49 6.19 17.83; C 7.60 5.80 18.60; C 8.15 6.65 19.55; C 7.63 7.92 19.76; C 6.53 8.32 19.00; C 5.96 7.48 18.05; H 6.37 4.38 17.01; H 6.84 4.20 14.89", "N 5.19 0.31 16.90; C 6.11 0.91 17.78; C 5.72 2.04 18.51; C 6.59 2.63 19.42; C 7.87 2.14 19.61; C 8.27 1.02 18.88; C 7.41 0.41 17.97; H 4.28 0.73 17.01; H 4.15 1.25 14.88"], "atoms_of_the_face_that_they_are_bonded_to": "Si 5.41 5.71 15.29; Ge 8.63 7.95 15.04; Si 5.62 -0.21 15.28; Ge 7.96 3.11 15.06; Si 11.18 5.35 15.30; Ge 2.45 8.66 15.03; Si -0.15 11.22 15.25; Ge 3.07 2.37 15.05"}, "notes_on_the_results": {"doubts": ["By r²SCAN+rVV10 this form wouldn't be taken up in 100 s at 100 Pa and then stay for a second, between 100 and 300 °C, so the layer may not form."]}, "run_times": ["search for a layer's packing with the learned potential PET-MAD and D3(BJ), 5 runs (98 to 154 atoms): 4 to 842 s each on 32 vCPUs (AMD EPYC, Intel Xeon).", "r²SCAN+rVV10 relaxation, with the learned potential PET-MAD choosing the steps, 3 runs (84 to 126 atoms): 69 to 283 s each on 16 vCPUs (AMD EPYC, Intel Xeon).", "r²SCAN+rVV10 single point, with a search for lower electronic states, 7 runs (84 to 140 atoms): 94 to 563 s each on 16 vCPUs (AMD EPYC, Intel Xeon).", "anneals by molecular dynamics, and relaxations with a learned potential, and not DFT, 4 runs (98 to 140 atoms): 25 to 116 s each on one shared H100.", "r²SCAN+rVV10 start of a relaxation, with the learned potential PET-MAD choosing the steps, 20 runs (98 to 140 atoms): 61 to 784 s each on 16 vCPUs (AMD EPYC, Intel Xeon).", "r²SCAN+rVV10 relaxation of a molecule in the DFT code, with the learned potential PET-MAD choosing the steps (14 atoms): 20 s on 8 vCPUs (AMD EPYC).", "r²SCAN+rVV10 single point of a molecule in the DFT code, with a search for lower electronic states (14 atoms): 36 s on 8 vCPUs (AMD EPYC).", "search for a layer's weakest molecule with the learned potential PET-MAD and D3(BJ) (140 atoms): 118 s on 16 vCPUs (AMD EPYC).", "rev-vdW-DF2 single point, with a search for lower electronic states, 6 runs (84 to 140 atoms): 70 to 320 s each on 16 vCPUs (AMD EPYC, Intel Xeon).", "optB88-vdW single point, with a search for lower electronic states, 6 runs (84 to 140 atoms): 53 to 303 s each on 16 vCPUs (AMD EPYC, Intel Xeon).", "HSE06-D3(BJ) single point, with a search for lower electronic states, 6 runs (84 to 140 atoms): 474 to 2,186 s each on 16 vCPUs (AMD EPYC, Intel Xeon).", "ωB97M-V single point, with a search for lower electronic states, 5 runs (84 to 126 atoms): 3,015 to 8,438 s each on 16 vCPUs (AMD EPYC, Intel Xeon).", "a run of the DFT code that needed more memory (140 atoms): 1,142 s on 16 vCPUs (AMD EPYC).", "ωB97M-V single point, with a search for lower electronic states (140 atoms): 1,732 s on 32 vCPUs (AMD EPYC).", "rev-vdW-DF2 single point of a molecule in the DFT code, with a search for lower electronic states (14 atoms): 19 s on 8 vCPUs (AMD EPYC).", "optB88-vdW single point of a molecule in the DFT code, with a search for lower electronic states (14 atoms): 20 s on 8 vCPUs (AMD EPYC).", "HSE06-D3(BJ) single point of a molecule in the DFT code, with a search for lower electronic states (14 atoms): 27 s on 8 vCPUs (AMD EPYC).", "ωB97M-V single point of a molecule in the DFT code, with a search for lower electronic states (14 atoms): 63 s on 8 vCPUs (AMD EPYC)."]}